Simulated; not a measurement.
{"formula": "Am2Pd3AuSi4", "space_group": "P-4m2", "property": "Bader charges", "method": {"name": "r²SCAN, with Bader's analysis of the density", "program": "our DFT code", "known_error": "In our tests on over 100 crystals, our DFT code's and VASP's mean charges of an element differed by 0.01 e in the median, and by about 0.3 e at most, in perchlorates, where our DFT code's match a calculation with all the electrons."}, "notes": ["Sites are numbered by element in the order of the structure's list, and are given only where an element's atoms differ by 0.05 e or more.", "A Bader charge is not an oxidation state: in a salt it's usually smaller, and in an alloy it also counts how the atoms share the space.", "Our own script averages the atoms' charges, and gives any maximum of the density on a bond between two like atoms of a non-metal or metalloid to those atoms.", "Electrons between the atoms, as in an electride, count as an atom's unless the density has a maximum there.", "The values leave out spin–orbit coupling.", "The remaining notes are on the crystal's structure and ground state.", "Nearly all the compounds of Am from which the hull is built are copies of like elements' compounds, so a missing competing phase is likelier than usual.", "A partly filled 5f shell has several states in r²SCAN, and a calculation can end in one that is up to 0.1 eV per atom above the lowest, with another gap and another ranking of the magnetic orders. In our tests, r²SCAN's volumes for metals with moments on americium ran from 4 to 15% too large. In our tests against measurement, r²SCAN bound trivalent americium too weakly, by about 0.8 eV for each Am atom, and tetravalent by 0.4. So it can make americium divalent where it really isn't.", "The ground state's moments on americium are the spins alone, without the orbital moments that spin–orbit coupling brings. In trivalent americium, the usual kind, the orbital moment cancels the spin, so americium may really have no moment.", "DFT can miss strong correlation in the 5f bands of americium, so the real states at the Fermi level may be quite different.", "r²SCAN can give a metal moments that are too large, or that the real one lacks, and can choose the wrong order."], "caution": "The crystal's structure or ground state is in some doubt; see the notes after the results.", "structure": {"cell": {"a": 4.213, "c": 10.044}, "sites": [["Am", "2g", 0, 0.5, 0.2486], ["Pd", "1a", 0, 0, 0], ["Pd", "1b", 0.5, 0.5, 0], ["Pd", "1c", 0.5, 0.5, 0.5], ["Au", "1d", 0, 0, 0.5], ["Si", "2g", 0, 0.5, 0.6373], ["Si", "2g", 0, 0.5, 0.8718]], "relaxed_in": "r²SCAN", "starting_structure": "a calculated one, made by putting other elements into a structure from the Materials Project or the Crystallography Open Database, with its cell estimated from like compounds, by learned potentials and a fit to DFT's volumes"}, "values": {"mean_charges_e": {"Am": 1.37, "Pd": -0.69, "Au": -0.95, "Si": 0.08}, "charges_of_unlike_sites_e": {"Pd1": -0.74, "Pd2": -0.74, "Pd3": -0.61}, "mean_basin_volumes_Å3": {"Am": 20.3, "Pd": 18.4, "Au": 21.1, "Si": 15.3}}, "ground_state": {"method": "r²SCAN", "program": "our DFT code", "energy_above_hull_meV_per_atom": 0, "magnetic_order": "antiferromagnetic"}, "notes_on_the_results": {"notes": ["The remaining notes are on the crystal's structure and ground state.", "Spin–orbit coupling takes the ground state's density of states at the Fermi level from 0.61 to 0.79 per eV per atom. So large a change may come from a sharp peak, and is then unreliable."]}, "run_times": {"this_property": ["Our DFT code, r²SCAN single point with Bader charges (10 atoms, 486 k-points, spin-polarised): 88 s on 16 vCPUs (Intel Xeon)."]}}